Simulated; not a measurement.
{"formula": "MnGe2F6", "space_group": "C2/c", "property": "band gap and magnetic moments under pressure", "method": {"name": "r²SCAN+U+rVV10 (U = 1.7 eV on Mn), from cells of slightly less and more volume with the shape and atoms relaxed, at 0 K", "program": "dft", "known_error": "In our tests of r²SCAN on nine mostly stiff crystals without moments, the gap's dE/d ln V was on average 1.0 eV from the measured one and its dE/dP 7 meV per GPa, though a soft crystal's error per GPa can be many times that, and those tests say nothing of a magnet's slopes."}, "notes": ["Its molecules, chains or layers are only weakly bound to one another, so the modulus, and any slope per GPa, is rough.", "The remaining notes are on the crystal's structure and ground state.", "In our tests on five chlorides and bromides, the gap in r²SCAN with a U was up to 1.5 eV too narrow. We have tested no fluoride, whose gap may be several eV too narrow.", "r²SCAN+U+rVV10 can choose the wrong magnetic order, or give one to a crystal that really has none."], "caution": "Some of these results are doubtful; see the notes after them.", "values": {"gap_slope_with_pressure_meV_per_GPa": -405, "gap_slope_with_log_volume_eV": 3.61, "least_direct_gap_slope_with_log_volume_eV": 3.83, "log_moment_slope_with_log_volume": 0.01, "hydrostatic_bulk_modulus_GPa": 8.9}, "structure": {"cell": {"a": 10.604, "b": 8.839, "c": 8.256, "beta": 133.3}, "sites": [["Mn", "4e", 0, -0.0613, 0.25], ["Ge", "8f", 0.1833, 0.4144, 0.2997], ["F", "8f", 0.1113, 0.1303, 0.6283], ["F", "8f", 0.1904, 0.1217, 0.3971], ["F", "8f", 0.2673, 0.3886, 0.9139]], "relaxed_in": "r²SCAN+U+rVV10 (U = 1.7 eV on Mn)", "starting_structure": "a calculated one from the Alexandria database"}, "ground_state": {"method": "r²SCAN+U+rVV10", "program": "dft", "energy_above_hull_meV_per_atom": 113, "band_gap_eV": 4.0, "magnetic_order": "antiferromagnetic"}, "notes_on_the_results": {"notes": ["With 2% less and more volume (steps of 0.02 in ln V), and the shape and atoms relaxed, in the same magnetic order, the pressure changes by +0.20 and −0.16 GPa, which is a bulk modulus of 8.9 GPa. Each 1% of volume changes a by 0.31%, b by 0.28% and c by 0.15%, and the angles too.", "The r²SCAN+U+rVV10 gap changes by −70 meV when squeezed and by +74 meV when stretched, so dE/d ln V is 3.61 eV and dE/dP is −404.8 meV per GPa.", "The least direct gap changes by −76 meV when squeezed and by +77 meV when stretched, so its dE/d ln V is 3.83 eV and its dE/dP is −429.5 meV per GPa.", "The integral of the spin density's size, which is 0.55 μB per atom, changes by −0.02% when squeezed and by +0.02% when stretched, so d ln m/d ln V is 0.01.", "In this method a strain lowers the structure's energy, so it is mechanically unstable, and these results are for it with its symmetry kept.", "The remaining notes are on the crystal's structure and ground state.", "The crystal's relaxation moved far from the starting structure.", "Started from a learned potential's guess instead, DFT relaxes the crystal into another form, with space group C2/c and 17.07 Å³ per atom, which is 22 meV per atom lower.", "Another structure of this formula, one built by analogy with a form of MnGe₂O₆, in space group P2_1/c, lies 56 meV per atom below the crystal."]}, "run_times": {"this_property": ["r²SCAN+U+rVV10 relaxation in a fixed cell, 9 runs (18 atoms, 144 k-points, spin-polarised): from 23 s (2 steps) to 2.2 min (5 steps) on 16 vCPUs, summing to 9.7 min.", "r²SCAN+U+rVV10 single point with band energies, 3 runs (18 atoms, 144 k-points, bands at 59 k-points, spin-polarised): 16 to 35 s each on 16 vCPUs, summing to 70 s.", "Together these used 2.9 vCPU-hours."]}}